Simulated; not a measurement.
{"formula": "Sc2TeO6", "space_group": "P4_2/mnm", "property": "spin–orbit splittings at the band edges", "method": {"name": "r²SCAN with spin–orbit coupling", "program": "dft", "known_error": "In our tests on 11 semiconductors with no atom heavier than tellurium, r²SCAN's split-off energies were typically 5% under the measured ones (in Carrier and Wei, arXiv:cond-mat/0403409), while its gaps are usually too narrow, and its spin splittings have had only one test against measurement (Sakano et al., arXiv:1205.3005)."}, "notes": ["The bands, and so the gap, were made self-consistent with spin–orbit coupling, with no atom moved.", "The crystal has an inversion, which with time reversal keeps every level twofold, so no band's spins are split.", "The remaining notes are on the crystal's structure and ground state.", "The gap in r²SCAN is typically 20 to 30% too narrow, by our tests."], "structure": {"cell": {"a": 4.739, "c": 9.46}, "sites": [["Sc", "4e", 0, 0, 0.3351], ["Te", "2a", 0, 0, 0], ["O", "4f", 0.2889, 0.2889, 0], ["O", "8j", 0.3117, 0.3117, 0.3463]], "relaxed_in": "r²SCAN", "starting_structure": "a calculated one from the Alexandria database"}, "values": {"r²SCAN_gap_without_the_coupling_eV": 3.09, "r²SCAN_gap_with_the_coupling_eV": 3.1, "valence_top_at": "Γ", "conduction_bottom_at": "Γ", "valence_spin_splitting_meV": 0, "valence_spin_splitting_coefficient_α_eV_Å": 0, "conduction_spin_splitting_meV": 0, "conduction_spin_splitting_coefficient_α_eV_Å": 0}, "ground_state": {"method": "r²SCAN", "program": "dft", "energy_above_hull_meV_per_atom": 11, "magnetic_order": "none"}, "notes_on_the_results": {"notes": ["Without the coupling, neither edge is a threefold level that lies clear of the other bands, so no split-off energy is given.", "The remaining notes are on the crystal's structure and ground state.", "The crystal lies 11 meV per atom above another structure of this formula, one from the Materials Project in space group P321."]}, "run_times": {"this_property": ["r²SCAN+SOC single point with band energies (18 atoms, 75 k-points, with a search for the band edges over many further k-points): 9 s on 16 vCPUs (AMD EPYC)."]}}